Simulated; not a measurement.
{"formula": "C8H16MnN8O6", "space_group": "P2_1/c", "property": "band gap", "method": {"name": "HSE06, without phonons or spin–orbit coupling", "program": "dft"}, "notes": ["The least direct gap is taken within one spin.", "Excitations within a partly filled d shell can absorb light far below this gap.", "Coordinates of k are in the reciprocal axes of the conventional cell.", "The remaining notes are on the crystal's structure and ground state.", "r²SCAN+rVV10 can choose the wrong magnetic order, or give one to a crystal that really has none."], "caution": "The crystal's structure or ground state is in some doubt; see the notes after the results.", "values": {"band_gap_eV": 4.04, "gap_type": "between opposite spins", "valence_top_at": "Γ", "conduction_bottom_at": "zone-boundary point k = (0.5, 0, 0)", "least_direct_gap_eV": 4.09, "least_direct_gap_at": "zone-boundary point k = (0.5, 0, 0)"}, "structure": {"cell": {"a": 4.907, "b": 13.444, "c": 11.771, "beta": 108.7}, "sites": [["Mn", "2a", 0, 0, 0], ["C", "4e", 0.1964, 0.1219, 0.6177], ["C", "4e", 0.3492, 0.0595, 0.5573], ["C", "4e", 0.4258, 0.538, 0.096], ["C", "4e", 0.4251, 0.0967, 0.4606], ["O", "4e", 0.1324, 0.5591, 0.3515], ["O", "4e", 0.3086, 0.595, 0.6203], ["O", "4e", 0.3302, 0.1143, 0.0168], ["N", "4e", 0.0403, 0.6703, 0.7693], ["N", "4e", 0.0195, 0.2484, 0.6771], ["N", "4e", 0.068, 0.0897, 0.6955], ["N", "4e", 0.1671, 0.2208, 0.6051], ["H", "4e", 0.0588, 0.6269, 0.3233], ["H", "4e", 0.0943, 0.511, 0.2828], ["H", "4e", 0.2441, 0.6388, 0.6742], ["H", "4e", 0.279, 0.1799, 0.0455], ["H", "4e", 0.372, 0.5671, 0.1719], ["H", "4e", 0.3636, 0.1719, 0.4291], ["H", "4e", 0.4664, 0.6233, 0.5979], ["H", "4e", 0.5148, 0.0933, 0.0754]], "relaxed_in": "r²SCAN+rVV10", "starting_structure": "a measured one from the Crystallography Open Database"}, "ground_state": {"method": "r²SCAN+rVV10", "program": "dft", "energy_above_hull_meV_per_atom": 189, "band_gap_eV": 2.22, "magnetic_order": "ferromagnetic", "kind_of_order_is_decided_in_this_method": false}, "notes_on_the_results": {"notes": ["The valence top is in the majority spin, and the conduction bottom in the other.", "The remaining notes are on the crystal's structure and ground state.", "Its volume ends 5% smaller than in the measured structure from which it began. The calculation leaves out thermal and zero-point expansion.", "The magnetic order is undecided, since the lowest states are too close to rank with confidence."], "on_the_method": {"known_error": "We have no test on such salts of divalent manganese, and in our tests on ten ionic halides without moments, to which it gave 4 to 6 eV, HSE06 was 1.1 to 2.6 eV narrower than the measured band gap."}}, "run_times": {"this_property": ["HSE06 single point with band energies (78 atoms, 12 k-points, bands at 6 k-points, spin-polarised): 94 s on 32 vCPUs (Intel Xeon)."]}}